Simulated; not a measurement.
{"reaction": "CdBr2 → CdBr + Br", "what": "Loss of Br from cadmium dibromide as a radical, in the gas", "about": "Each species is calculated as one uncharged molecule in vacuum, in its lowest form found, whatever its form in a real solid, liquid or vapour. Molecules are chosen to fill series, and some have never been made.", "series": ["Loss of Br from MBr2 as a radical, in the gas", "Loss of X from CdX2 as a radical, in the gas"], "method": {"program": "The DFT code, in Gaussian basis sets, with all electrons and scalar relativity (X2C).", "structures": "Shapes, conformers and spins were searched with the learned potential OrbMol-v2. The lowest few of each spin were then relaxed in PBE0-D3(BJ), which also gave the harmonic vibrations. That used x2c-TZVPPall on C and H, and the energies' basis on other atoms.", "energies": "Single points on those structures, each with a search for lower electronic states, in x2c-TZVPPall (quadruple zeta from K on) with added diffuse functions, and with no counterpoise correction. Open shells are unrestricted, and so is a singlet where that lowers it. Each species has the spin that is lowest in ωB97M-V, which is the main method. ωB97M(2) is a double hybrid.", "CCSD(T)": "On restricted Hartree–Fock orbitals, in x2c-TZVPPall, plus MP2's change on going to x2c-QZVPPall with added diffuse functions. Hf to Hg instead have cc-pwCVTZ-PP and cc-pwCVQZ-PP, with core potentials. The valence is correlated, with any shells just under it, and the rest is frozen. It isn't extrapolated to a complete basis.", "thermal_terms": "An ideal gas at 1 bar, of rigid rotors with PBE0-D3(BJ)'s unscaled harmonic vibrations. The entropy of modes under about 100 cm⁻¹ is damped by Grimme's formula. Only one conformer counts, so entropies and free energies of floppy molecules are rough. All the methods share these terms, and the spin–orbit shift.", "charges_and_bond_orders": "Intrinsic charges and spin populations come from the DFT code's own form of intrinsic atomic orbitals, and bond orders are Wiberg–Mayer indices in similar orbitals.", "spin_orbit_coupling": "Its shift is that of self-consistent two-component PBE0, in a triple-zeta basis with spin–orbit core potentials on heavy atoms. A light degenerate radical has its first-order lowering instead, and a free F, Cl or Br atom has its hydride's shift plus that lowering (an atom's from the DFT code's built-in PBE atom)."}, "check_against_measurements": "On 36 measured main-group bond enthalpies (nearly all to H, halogens or alkyls, and none of them to Ga or In), ωB97M-V is off by a mean of 10 kJ/mol (3.1%), and passes the marks that were set beforehand. Its changes between like molecules are 18% off, and 40 of the 40 clear ones have the right sign. The other methods' mean errors are PBE0-D3(BJ) 4.7% on 39, r²SCAN-D4 5.4% on 39, ωB97M(2) 3.3%, CCSD(T) 3.3% on 38. Cases that the two ωB97M functionals were probably fitted to don't count for those.", "check_of_the_search": "Of 139 random reactions that were searched again, with 2.5 times the effort and other random starts, 0 of 263 species and 2 of 32 saddles came out over 4 kJ/mol lower. The largest fall in a barrier was 41 kJ/mol (13%). The reaction enthalpies moved by a mean of 0.1 kJ/mol (0.04%). That leaves out 1 whose repeat hadn't ended.", "products_less_reactants": {"enthalpy_at_298_K_kJ_per_mol": {"ωB97M-V": 332.4, "PBE0-D3(BJ)": 329.6, "r²SCAN-D4": 331.0, "ωB97M(2)": 335.3, "CCSD(T)": 331.1}, "agreement": "The 5 values agree on its sign. They span 6 kJ/mol, or 2% of ωB97M-V's.", "its_parts_kJ_per_mol": {"ωB97M-V electronic energy": 349.5, "spin–orbit shift": -15.4, "PBE0-D3(BJ) zero-point energy": -2.6, "heating to 298 K": 0.9}, "PBE0-D3(BJ)_entropy_at_298_K_J_per_mol_K": 138, "ωB97M-V_Gibbs_energy_at_1_bar_kJ_per_mol": {"298 K": 291, "500 K": 262, "700 K": 232}, "D3(BJ)_dispersion's_part_of_PBE0's_value_kJ_per_mol": 4.0}, "the_broken_bond_in_PBE0-D3(BJ)": {"ligand": "Br", "distances_Å": {"Cd–Br": 2.394}, "bond_order": 0.54, "relaxed_force_constant_N_per_m": 199, "ligand's_intrinsic_charge_e": -0.63, "ligand's_Bader_charge_e": -0.48, "electronic_energy_to_part_the_unrelaxed_fragments_kJ_per_mol": 350, "their_relaxation_afterwards_kJ_per_mol": {"the rest": -4, "the ligand": 0}}, "ceilings_on_the_rate": {"method": "A rough ceiling, as no path was searched: the equilibrium constant, times the rate at which the two products would rejoin if every collision of hard spheres 5 Å across did so, and at most kT/h. A barrier to rejoining, a change of spin or the need to line up makes the real rate lower, perhaps by powers of ten. It's the forward rate alone, in the high-pressure limit, so a small molecule at a reactor's pressure can be far slower, and a surface far faster. The rates aren't checked against measurements, and an error of 10 kJ/mol changes one 8-fold at 300 °C. The methods share their entropies, whose error can be tenfold too, and isn't in the spread.", "200 °C": {"log10_of_the_rate_per_s": {"ωB97M-V": -19.6, "PBE0-D3(BJ)": -19.3, "r²SCAN-D4": -19.5, "ωB97M(2)": -20.0, "CCSD(T)": -19.5}, "spread_across_methods_in_powers_of_ten": 0.6, "in_ωB97M-V": {"set_by": "the products' parting", "ΔH_kJ_per_mol": 332, "log10_of_the_prefactor_of_exp(−ΔH/RT)_per_s": 17.0}}, "300 °C": {"log10_of_the_rate_per_s": {"ωB97M-V": -13.2, "PBE0-D3(BJ)": -13.0, "r²SCAN-D4": -13.1, "ωB97M(2)": -13.5, "CCSD(T)": -13.1}, "spread_across_methods_in_powers_of_ten": 0.5, "in_ωB97M-V": {"set_by": "the products' parting", "ΔH_kJ_per_mol": 331, "log10_of_the_prefactor_of_exp(−ΔH/RT)_per_s": 17.0}}, "400 °C": {"log10_of_the_rate_per_s": {"ωB97M-V": -8.7, "PBE0-D3(BJ)": -8.5, "r²SCAN-D4": -8.6, "ωB97M(2)": -8.9, "CCSD(T)": -8.6}, "spread_across_methods_in_powers_of_ten": 0.4, "in_ωB97M-V": {"set_by": "the products' parting", "ΔH_kJ_per_mol": 331, "log10_of_the_prefactor_of_exp(−ΔH/RT)_per_s": 17.0}}}, "species": [{"species": "CdBr2", "name": "cadmium dibromide", "formula": "Br2Cd", "spin": "singlet", "starts_relaxed": {"by the learned potential": 8, "by DFT, until clearly higher": 3}, "in_PBE0-D3(BJ)": {"bonds_to_the_centre": [{"ligand": "Br", "count": 2, "distances_Å": {"Cd–Br": 2.394}, "bond_order": 0.54, "relaxed_force_constant_N_per_m": 199, "ligand's_intrinsic_charge_e": -0.63}], "angles_degrees": {"Br–Cd–Br": [180]}, "centre's_charge_e": {"intrinsic": 1.25, "Bader": 0.95}, "dipole_moment_D": 0.0, "highest_filled_level_eV": -8.36, "orbital_gap_eV": 6.09, "zero_point_energy_kJ_per_mol": 3.9, "entropy_at_298_K_J_per_mol_K": 302, "strongest_harmonic_infrared_bands_[cm⁻¹,km/mol]": [[320, 40]], "atoms_Å": "Cd 0.000 0.000 0.000; Br -2.036 0.449 1.177; Br 2.035 -0.449 -1.177"}}, {"species": "CdBr", "name": "cadmium monobromide", "formula": "BrCd", "spin": "doublet", "⟨S²⟩_in_ωB97M-V": 0.755, "starts_relaxed": {"by the learned potential": 8, "by DFT, until clearly higher": 1}, "in_PBE0-D3(BJ)": {"bonds_to_the_centre": [{"ligand": "Br", "count": 1, "distances_Å": {"Cd–Br": 2.491}, "bond_order": 0.54, "relaxed_force_constant_N_per_m": 132, "ligand's_intrinsic_charge_e": -0.71}], "centre's_charge_e": {"intrinsic": 0.71, "Bader": 0.52}, "centre's_intrinsic_spin_population": 0.71, "dipole_moment_D": 3.31, "highest_filled_level_eV": -6.4, "orbital_gap_eV": 2.63, "zero_point_energy_kJ_per_mol": 1.3, "entropy_at_298_K_J_per_mol_K": 265, "strongest_harmonic_infrared_bands_[cm⁻¹,km/mol]": [[219, 18]], "atoms_Å": "Cd 0.000 0.000 0.000; Br -2.453 -0.217 -0.378"}}, {"species": "Br", "name": "bromine atom", "formula": "Br", "smiles": "[Br]", "spin": "doublet", "⟨S²⟩_in_ωB97M-V": 0.752}], "run_times": ["search over shapes, conformers and spins, with the learned potential OrbMol-v2, 2 runs (2 to 3 atoms): 12 to 16 s each on 4 vCPUs (AMD EPYC, Intel Xeon).", "PBE0-D3(BJ) relaxations and vibrations, in the DFT code, 3 runs (1 to 3 atoms): 7 to 184 s each on 4 vCPUs (AMD EPYC, Intel Xeon).", "single points in four functionals, with PBE0's charges and bond orders, in the DFT code, 3 runs (1 to 3 atoms): 12 to 74 s each on 4 vCPUs (AMD EPYC, Intel Xeon).", "PBE0 single points without and with spin–orbit coupling, in the DFT code, 3 runs (2 to 3 atoms): 3 to 32 s each on 4 vCPUs (AMD EPYC).", "CCSD(T) in a triple-zeta basis, and MP2 in a quadruple-zeta one, in the DFT code (3 atoms): 17 s on 8 vCPUs (AMD EPYC).", "CCSD(T) in a triple-zeta basis, and MP2 in a quadruple-zeta one, in the DFT code, 2 runs (1 to 2 atoms): 4 to 27 s each on 4 vCPUs (AMD EPYC).", "PBE0-D3(BJ) single points of the two unrelaxed fragments, in the DFT code (2 atoms): 7 s on 4 vCPUs (AMD EPYC)."]}